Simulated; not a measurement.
{"formula": "C7H7NO", "space_group": "P2_1/c", "property": "effective masses", "method": {"name": "r²SCAN+rVV10 without spin–orbit coupling or phonons, as the bare bands' conductivity masses, averaged over each edge's carriers at 300 K", "program": "The DFT code and BoltzTraP2 26.3.1"}, "notes": ["A carrier's mass is the harmonic mean over directions.", "The distance to the next band is the least at one k-point, among the states within 0.1 eV of the edge.", "Values are capped at 50 mₑ. A heavier mass is only rough, and the interpolation's noise can make it far too light.", "Coordinates of k are in the reciprocal axes of the conventional cell.", "The remaining notes are on the crystal's structure and ground state.", "In a crystal of molecules, the gap in r²SCAN+rVV10 was typically 35 to 45% narrower than by G₀W₀ in our tests."], "values": {"electron_mass_mₑ": 3.7, "electron_masses_by_direction_mₑ": {"at 11° from a": 2.4, "along b": 3.9, "at 11° from the normal to the ab plane": 7.7}, "electron_density_of_states_mass_mₑ": 5.4, "effective_density_of_conduction_states_at_300_K_per_cm3": 3.1e+20, "conduction_bottom_at": "near k = (0.37, 0, −0.17)", "distance_to_the_next_conduction_band_eV": 0.0, "hole_mass_mₑ": 6.4, "hole_masses_by_direction_mₑ": {"at 6° from a": 2.4, "at 6° from the normal to the ab plane": 20, "along b": "over 50"}, "hole_density_of_states_mass_mₑ": 9.7, "effective_density_of_valence_states_at_300_K_per_cm3": 7.5e+20, "valence_top_at": "zone-boundary point k = (0.5, 0, 0)", "distance_to_the_next_valence_band_eV": 0.0}, "structure": {"cell": {"a": 7.158, "b": 12.808, "c": 6.5, "beta": 109.97}, "sites": [["C", "4e", 0.089, 0.0703, 0.234], ["C", "4e", 0.12, 0.1476, 0.4249], ["C", "4e", 0.1987, 0.525, 0.844], ["C", "4e", 0.2508, 0.6237, 0.8048], ["C", "4e", 0.2475, 0.0923, 0.6299], ["C", "4e", 0.3733, 0.6659, 0.0116], ["C", "4e", 0.3924, 0.5926, 0.1716], ["H", "4e", -0.0195, 0.1701, 0.4465], ["H", "4e", 0.0686, 0.554, 0.3505], ["H", "4e", 0.149, 0.1005, 0.1119], ["H", "4e", 0.1941, 0.2198, 0.4056], ["H", "4e", 0.2098, 0.6629, 0.6491], ["H", "4e", 0.4423, 0.7421, 0.0386], ["H", "4e", 0.4734, 0.5919, 0.3453], ["O", "4e", 0.308, 0.124, 0.8171], ["N", "4e", 0.2848, 0.507, 0.0667]], "relaxed_in": "r²SCAN+rVV10", "starting_structure": "a measured one from the Crystallography Open Database"}, "ground_state": {"method": "r²SCAN+rVV10", "program": "dft", "energy_above_hull_meV_per_atom": 192, "magnetic_order": "none"}, "notes_on_the_results": {"notes": ["Holes, whose edge lies at the zone-boundary point k = (0.5, 0, 0): 2.42 mₑ at 6° from a, 19.5 at 6° from the normal to the ab plane and 360 along b, with a harmonic mean of 6.42. Their density-of-states mass, with all bands and valleys, is 9.66 mₑ. At the edge's own wavevector, the next band lies 0.01 eV lower. Among the states within 0.1 eV of the edge, that vertical distance falls to zero.", "The remaining notes are on the crystal's structure and ground state.", "Its volume ends 6% smaller than in the measured structure from which it began. The calculation leaves out thermal and zero-point expansion."], "on_the_method": {"known_error": "We have no test on crystals of molecules or on bands as narrow as its electrons' and holes', whose masses depend strongly on the functional, and whose real carriers often hop as small polarons."}}, "run_times": {"this_property": ["r²SCAN+rVV10 single point with band energies, 6 runs (64 atoms, 18 k-points): from 8 s (bands at 1 k-point) to 55 s (bands at 320 k-points) on 16 vCPUs (AMD EPYC), summing to 3.3 min.", "BoltzTraP2, band interpolation and Boltzmann transport (64 atoms, 8 bands, 439 irreducible k-points): 5 s on 4 vCPUs (AMD EPYC).", "Together these used 54 vCPU-minutes."]}}